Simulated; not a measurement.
{"formula": "Sc6GeSi2Se3", "space_group": "C2/m", "property": "plasma frequency and Fermi velocity", "method": {"name": "r²SCAN", "program": "The DFT code and BoltzTraP2 26.3.1", "known_error": "In our tests on 28 metals, its plasma frequencies missed the measured ones by 13% in the median and were mostly too high, most of all in the magnets Fe and FeSn, at 1.7 and 2.6 times the measured."}, "notes": ["BoltzTraP2 interpolated the bands from 15806 irreducible k-points. The sums over the Fermi surface are at 300 K, without spin–orbit coupling. The plasma frequency is Drude's, unscreened. All electrons are taken to have one mean free path λ, which isn't calculated. Correlations that make electrons heavier are left out."], "values": {"plasma_frequency_eV": 2.53, "rms_fermi_velocity_1e5_m_per_s": 5.59, "resistivity_times_mean_free_path_1e-16_ohm_m2": 44.2, "lowest_plasma_frequency_eV": 2.28, "highest_plasma_frequency_eV": 2.69, "resistivity_times_mean_free_path_along_best_axis_1e-16_ohm_m2": 39.5, "resistivity_times_mean_free_path_along_worst_axis_1e-16_ohm_m2": 53.0}, "structure": {"cell": {"a": 17.017, "b": 3.861, "c": 7.818, "beta": 104.48}, "sites": [["Sc", "4i", 0.1641, 0, 0.092], ["Sc", "4i", 0.1699, 0, 0.5757], ["Sc", "4i", 0.4966, 0, 0.7567], ["Ge", "2a", 0, 0, 0], ["Si", "4i", 0.3332, 0, 0.6663], ["Se", "2c", 0, 0, 0.5], ["Se", "4i", 0.3335, 0, 0.1665]], "relaxed_in": "r²SCAN", "starting_structure": "a calculated one from the Alexandria database"}, "ground_state": {"method": "r²SCAN", "program": "dft", "energy_above_hull_meV_per_atom": 51, "magnetic_order": "none"}, "notes_on_the_results": {"notes": ["The plasma frequency is 2.69 eV at 19° from [101], 2.61 along b and 2.28 at 22° from [10−1], with a root mean square of 2.53. On their own k-mesh, these sums have 0.16 states per eV and atom at the Fermi level.", "The resistivity times λ is 39.5 × 10⁻¹⁶ Ω m² at 18° from [101], 42.2 along b and 53.0 at 24° from [10−1], with a harmonic mean of 44.2."]}, "run_times": {"this_property": ["r²SCAN single point with band energies, 22 runs (12 atoms, 200 k-points): from 13 s (bands at 86 k-points) to 62 s (bands at 1,756 k-points) on 16 vCPUs, summing to 15 min.", "BoltzTraP2, band interpolation and Boltzmann transport, 4 runs (12 atoms, 7 bands): from 3 s (262 irreducible k-points) to 15 s (1,897 irreducible k-points) on 4 vCPUs (Intel Xeon), summing to 27 s.", "BoltzTraP2, band interpolation and Boltzmann transport, 2 runs (12 atoms, 7 bands): 74 s (5,538 irreducible k-points) and 15 min (15,806 irreducible k-points) on 32 vCPUs (Intel Xeon).", "Together these used 13 vCPU-hours."]}}